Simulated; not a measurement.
{"formula": "CaHI2", "space_group": "C2/m", "property": "relaxed structure and formation energy", "method": {"name": "r²SCAN+rVV10", "program": "our DFT code", "known_error": "On layered crystals in our tests, it missed measured formation enthalpies by 0.08 eV per atom and volumes by 1.9% on average. Its competing phases and elements may have used any of our builds. Put on one zero, their energies agreed within 0.13 meV per atom in nine of ten, but about one magnetic run in fifty ended in another state."}, "notes": ["A learned potential took the relaxation's first steps, and DFT finished it. No distortion of lower symmetry was looked for, except any that an order of spins or orbitals brings, so the crystal may be unstable against one.", "The values with spin–orbit coupling rest on a further run, with no atom moved. All the others leave it out. In our tests on six compounds, our DFT code and VASP differed by 0.01 eV per atom on average in the coupling's effect on the formation energy.", "The hull is built from a list of measured and predicted phases of these elements, in the same method. Most of those were relaxed by a learned potential and then loosely by DFT, which in a few left the potential's cell as it was.", "The formation energy leaves out zero-point energy, which matters with so much hydrogen.", "A label such as I1 counts that element's sites, in the structure's order.", "The formation energy is relative to fcc Ca, H₂ molecules and solid I₂.", "The gap of a halide in r²SCAN+rVV10 is typically 25 to 35% too narrow, by our tests.", "With spin–orbit coupling a gap in r²SCAN+rVV10 is usually too narrow, so it needn't be nearer the real one than the gap without."], "caution": "Some of these results are doubtful; see the notes after them.", "values": {"formation_energy_eV_per_atom": -1.368, "energy_above_hull_meV_per_atom": 20, "cohesive_energy_eV_per_atom": 3.23, "band_gap_eV": 4.3, "gap_is_direct": false, "least_direct_gap_eV": 4.34, "density_g_per_cm3": 3.66, "volume_Å3_per_atom": 33.43, "magnetic_order": "none", "formation_energy_with_spin_orbit_eV_per_atom": -1.353, "band_gap_with_spin_orbit_eV": 3.97, "least_direct_gap_with_spin_orbit_eV": 4.0, "dimensions_of_bonding": 2, "is_polar": false, "nearest_neighbours_Å": {"H–H": 0.74, "H–I": 3.04, "Ca–I": 3.13}, "neighbours": {"Ca": "6 I (3 at 3.13, 2 at 3.14 and 1 at 3.15 Å) [CaI₆ octahedron, angles 88 to 95°]", "H": "1 H at 0.74 Å", "I1": "1 H at 3.04 Å and 3 Ca (2 at 3.14 and 1 at 3.15 Å)", "I2": "3 Ca at 3.13 Å"}, "lowest_mixture_of_other_formulas": [{"formula": "CaI2", "space_group": "P-3m1", "share_of_atoms": 0.75, "formation_energy_eV_per_atom": -1.849, "structure_is_from": "the Materials Project"}, {"formula": "H2", "space_group": "I4/mmm", "share_of_atoms": 0.25, "formation_energy_eV_per_atom": -0.004, "structure_is_from": "the Materials Project"}], "energy_above_that_mixture_meV_per_atom": 20}, "structure": {"cell": {"a": 16.951, "b": 4.508, "c": 7.828, "beta": 116.6}, "sites": [["Ca", "4i", 0.2448, 1, 0.2453], ["H", "4i", 0.0011, 1, 0.9537], ["I", "4i", 0.1361, 1, 0.7973], ["I", "4i", 0.3665, 1, 0.6868]], "relaxed_in": "r²SCAN+rVV10", "before_relaxation": {"source": "a calculated one from the Alexandria database", "space_group": "P-1", "cell": {"a": 4.514, "b": 7.828, "c": 10.123, "alpha": 112.58, "beta": 101.86, "gamma": 90.09}, "sites": [["Ca", "2i", 0.249, 0.2496, 0.4986], ["H", "2i", 0.0467, 0.0268, 0.9865], ["I", "2i", 0.1597, 0.4878, 0.3049], ["I", "2i", 0.3412, 0.0157, 0.6955]]}}, "notes_on_the_results": {"notes": ["The crystal's relaxation moved far from the starting structure.", "The crystal's relaxation began in space group P-1 with 8 atoms in the primitive cell, and ended within 0.03 Å of the higher symmetry of space group C2/m.", "Through its 6 I, Ca shares edges with 6 Ca.", "The strongest bonds, judged by their lengths, form layers and separate H₂ groups, and the shortest contact between those is H–I at 3.04 Å.", "Another structure of this formula, one from Alexandria in space group P-1, is level with the crystal, and has nearly the same volume.", "No moments survive from a start with parallel spins.", "The band gap is indirect, from a point near k = (0.07, 0.07, −0.07) to a point near k = (0.03, 0.5, −0.5). The least direct gap lies at Γ. Here k is in the reciprocal axes of the conventional cell."]}, "run_times": {"relaxation_and_ground_state": ["The learned potential PET-MAD, first guess at the structure, which DFT may not use (8 atoms): 13 s on 4 vCPUs (AMD EPYC).", "Our DFT code, r²SCAN+rVV10 single point, 2 runs (8 atoms): 10 s (36 k-points) and 11 s (30 k-points, spin-polarised) on 4 vCPUs.", "Our DFT code, r²SCAN+rVV10 relaxation, 3 runs (8 atoms): from 7 s (160 k-points, 3 steps) to 17 s (45 k-points, 12 steps) on 16 vCPUs (AMD EPYC), summing to 38 s.", "Our DFT code, r²SCAN+rVV10 single point with band energies, 2 runs (8 atoms, 45 k-points): 4 s (bands at 51 k-points) and 7 s (bands at 170 k-points) on 16 vCPUs (AMD EPYC).", "Our DFT code, r²SCAN+rVV10+SOC single point with band energies, 2 runs (8 atoms, 36 k-points): 8 s (with a search for the band edges over many further k-points) and 10 s (bands at 14 k-points) on 16 vCPUs (AMD EPYC).", "Together these used 20 vCPU-minutes."]}}